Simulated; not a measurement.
{"formula": "BaAuH2", "space_group": "P2_1/c", "property": "band gap", "method": {"name": "HSE06, without phonons or spin–orbit coupling, but for the values that name the coupling", "program": "dft", "known_error": "In our tests on 150 semiconductors to which it gave 1 to 4 eV, HSE06 missed the measured gap by 0.3 eV on average, and was up to about 1 eV too narrow in ionic ones."}, "notes": ["HSE06's band edges were sought on its k-mesh, at points where the ground state's bands lie at or near their edges, and where its own levels pointed to a narrower gap. So a place that symmetry doesn't fix is usually taken from those bands, and is only rough.", "The change that spin–orbit coupling makes to the gap is from HSE06 made self-consistent with it.", "Coordinates of k are in the reciprocal axes of the conventional cell."], "values": {"band_gap_eV": 1.69, "gap_type": "indirect", "valence_top_at": "Γ", "conduction_bottom_at": "near k = (0.46, 0.37, −0.28)", "least_direct_gap_eV": 2.27, "least_direct_gap_at": "zone-boundary point k = (0.5, 0.5, −0.5)", "band_gap_with_spin_orbit_eV": 1.7, "least_direct_gap_with_spin_orbit_eV": 2.21}, "structure": {"cell": {"a": 4.93, "b": 7.187, "c": 8.388, "beta": 91.94}, "sites": [["Ba", "4e", 0.2342, 0.1369, 0.1636], ["Au", "4e", 0.3044, 0.6094, 0.045], ["H", "4e", 0.0749, 0.7332, 0.5996], ["H", "4e", 0.2817, 0.036, 0.8407]], "relaxed_in": "r²SCAN", "starting_structure": "a calculated one from the Alexandria database"}, "ground_state": {"method": "r²SCAN", "program": "dft", "energy_above_hull_meV_per_atom": 15, "band_gap_eV": 1.33, "band_gap_with_spin_orbit_eV": 1.34, "magnetic_order": "none"}, "run_times": {"this_property": ["HSE06 single point with band energies, 2 runs (16 atoms): 20 s (18 k-points, bands at 2 k-points) and 29 s (54 k-points, bands at 6 k-points) on 16 vCPUs (Intel Xeon).", "HSE06+SOC single point with band energies (16 atoms, 18 k-points, bands at 2 k-points): 67 s on 16 vCPUs (AMD EPYC).", "Together these used 31 vCPU-minutes."]}}